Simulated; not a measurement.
{"formula": "Ni4Pt5", "space_group": "P1", "property": "magnetic ground state among collinear orders", "method": {"name": "r²SCAN", "program": "dft", "known_error": "On metals of V to Ni other than oxides and halides in our tests, it told rightly whether a magnet has a net moment or is an antiferromagnet in 82 of 96, made strong magnets' net moments 14% too large on average, and gave moments to 13 of 22 that have no magnetic order. Its competing phases and elements may have used any of our builds. Put on one zero, their energies agreed within 0.13 meV per atom in nine of ten, but about one magnetic run in fifty ended in another state."}, "notes": ["The moments are spins alone, and a site's is that within a sphere whose radius is about 0.4 of its atom's shortest bond.", "A label such as Ni1 counts that element's sites, in the structure's order.", "The values with spin–orbit coupling rest on a further run, with no atom moved and the spins started along c. All the others leave it out.", "Moments that are too large can reverse the polarisation's sign, as they do in iron.", "In our tests r²SCAN made most magnetic metals' net moments too large, a few by over half. A weak moment can be several times too large, and even a large one may not be real."], "caution": "Some of these results are doubtful; see the notes after them.", "structure": {"cell": {"a": 4.649, "b": 4.634, "c": 5.968, "alpha": 83.37, "beta": 74.97, "gamma": 80.35}, "sites": [["Ni", "1a", 0, 0, 0], ["Ni", "1a", 0.1154, 0.2177, 0.569], ["Ni", "1a", 0.5708, 0.1072, 0.7828], ["Ni", "1a", 0.7875, 0.5376, 0.8914], ["Pt", "1a", 0.2304, 0.4307, 0.1026], ["Pt", "1a", 0.3329, 0.678, 0.6817], ["Pt", "1a", 0.4563, 0.8808, 0.216], ["Pt", "1a", 0.6771, 0.3212, 0.3374], ["Pt", "1a", 0.8941, 0.7697, 0.4661]], "relaxed_in": "r²SCAN", "starting_structure": "a calculated one from the Alexandria database"}, "values": {"magnetic_order": "ferromagnetic", "kind_of_order_is_decided_in_this_method": true, "net_moment_μB_per_formula_unit": 5.33, "magnetisation_T": 0.51, "site_moments_μB": {"Ni1": 1.02, "Ni2": 1.03, "Ni3": 1.04, "Ni4": 0.98, "Pt1": 0.34, "Pt2": 0.36, "Pt3": 0.3, "Pt4": 0.3, "Pt5": 0.32}, "spin_polarisation_at_fermi_level_percent": -52, "with_spin_orbit": {"sizes_of_spin_moments_μB": {"Ni": 0.99, "Pt": 0.3}, "net_spin_moment_μB_per_formula_unit": 5.11}, "without_it_on_the_same_k_points": {"sizes_of_spin_moments_μB": {"Ni": 1.02, "Pt": 0.32}, "net_spin_moment_μB_per_formula_unit": 5.33}, "list_of_orders": [{"order": "parallel spins", "energy_meV_per_magnetic_atom": 0}, {"order": "spins opposed in none of the Ni2–Ni4 pairs at 2.57 Å, none of the Ni2–Ni3 pairs at 2.70 Å, none of the Ni1–Ni4 pairs at 2.71 Å and all of the Ni1–Ni2 pairs at 3.84 Å", "energy_meV_per_magnetic_atom": 35}, {"order": "spins opposed in none of the Ni2–Ni4 pairs at 2.57 Å, all of the Ni2–Ni3 pairs at 2.70 Å, none of the Ni1–Ni4 pairs at 2.71 Å and none of the Ni1–Ni2 pairs at 3.84 Å", "energy_meV_per_magnetic_atom": 50}, {"order": "spins opposed in all of the Ni2–Ni4 pairs at 2.57 Å, all of the Ni2–Ni3 pairs at 2.70 Å, none of the Ni1–Ni4 pairs at 2.71 Å and none of the Ni1–Ni2 pairs at 3.84 Å", "energy_meV_per_magnetic_atom": 79}]}, "ground_state": {"method": "r²SCAN", "program": "dft", "energy_above_hull_meV_per_atom": 55}, "notes_on_the_results": {"notes": ["By their coarse meshes of k-points, the list's energies can be several meV off.", "The polarisation is averaged over about 0.1 eV, and is negative since it favours the minority spin.", "Another structure of this formula, one from Alexandria in space group C2/m, lies 16 meV per atom below the crystal.", "This is the lowest state found from 37 collinear starts. The list's distances and energies, per Ni, are from rougher runs with fewer k-points, on the structure relaxed from parallel spins. With the two compared states relaxed and with the full k-points, the best other state lies 33 meV per Ni higher. The list leaves out further states, from +52 up."]}}